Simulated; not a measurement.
{"formula": "VTeS2", "space_group": "P2/m", "property": "magnetocrystalline anisotropy and orbital moments", "method": {"name": "r²SCAN with spin–orbit coupling, in the projected form, by second variation, summed by tetrahedra, without the spins' canting", "program": "dft", "known_error": "On 20 ferromagnetic metals in our tests, given their measured structures and orders, it had the measured easy direction for 16 and the anisotropy constant within a factor of two for 10, but another order can reverse its sign. r²SCAN has no unique form for spins that can tilt. On 60 random magnets with small cells, in the DFT code but with smearing, older PAW data and coarser k-meshes, the spin–orbit part in its multicollinear form, which we trust less, differed from the projected form's by a median of 21%, and had the other sign for 6."}, "notes": ["The anisotropy is for 0 K, and includes the dipolar energy. We haven't tested the orbital moments against measurements.", "An element's sites are numbered as they come in the structure.", "The remaining notes are on the crystal's structure and ground state.", "Without a U, r²SCAN+rVV10 can turn an insulating sulfide or selenide with moments into a metal, as r²SCAN did GaV₄S₈ in our tests, though most such metals had no gap in HSE06 either.", "r²SCAN+rVV10 can give a metal moments that are too large, or that the real one lacks, and can choose the wrong order."], "caution": "The crystal's structure or ground state is in some doubt; see the notes after the results.", "values": {"anisotropy_constant_MJ_per_m3": 0.22, "anisotropy_energy_meV_per_magnetic_atom": 0.12, "easy_axis": "b", "hard_axis": "[0.91 0 1]", "direction_is_clear_of_the_k_point_error": true, "spin_magnetisation_T": 0.11, "orbital_moments_μB": {"spins along b": {"V1": -0.01, "V2": -0.011, "Te": 0.009, "S2": 0.002}, "spins along [1 0 −0.21]": {"V1": -0.011, "V2": -0.013, "Te": 0.006, "S2": 0.001}}}, "structure": {"cell": {"a": 5.606, "b": 3.176, "c": 10.17, "beta": 99.29}, "sites": [["V", "1a", 0, 0, 0], ["V", "1e", 0.5, 0.5, 0], ["Te", "2m", 0.2485, 0, 0.5514], ["S", "2m", 0.3732, 0, 0.144], ["S", "2n", 0.1248, 0.5, 0.856]], "relaxed_in": "r²SCAN+rVV10", "starting_structure": "a calculated one from the Alexandria database"}, "ground_state": {"method": "r²SCAN+rVV10", "program": "dft", "energy_above_hull_meV_per_atom": 66, "magnetic_order": "ferromagnetic", "kind_of_order_is_decided_in_this_method": false}, "notes_on_the_results": {"notes": ["Spin–orbit coupling is added to the collinear state by second variation. In r²SCAN the spin moments within atomic spheres are V1 0.84, V2 0.93, S1 −0.08, S2 −0.08 μB.", "The easiest direction is b. Spins along [1 0 −0.21] cost 0.121 meV per magnetic atom more, and along [0.91 0 1], the hardest, 0.158. The barrier between the first two is K = 0.216 MJ/m³, to within about 0.028 from the k-points and how they are summed.", "In meV per magnetic atom, the energy along [1 0 −0.21] less that along b is made of +0.101 from spin–orbit coupling in second variation with smearing, +0.018 from removing the smearing and +0.001 from the dipolar fields between the atoms (without a sample's shape). Half the change in each element's spin–orbit energy is V −0.005, Te +0.078, S +0.004. That splits what two elements cause together equally between them, and would add up to the first part if second order were exact.", "Orbital moments are means over a site's atoms, projected on orthogonalised (Löwdin) atomic orbitals, in second variation, and positive where parallel to the atom's spin.", "The anisotropy field 2|K|/M would be 5.2 T and the hardness 4.95, but no field, magnetic hardness or energy product is given as a value where μ₀M is under 0.2 T.", "The dipolar part is summed over the spin density of the run without spin–orbit coupling. It leaves out each atom's field on itself, taking an atom to be all the points that lie nearest to it.", "In its projected form, r²SCAN sees the spin density only along the direction that is being tested, so a tilt of the spins away from that direction has no exchange field. Symmetry lets the spins cant when they lie along some of these directions. The projected form leaves out the energy of that canting, which can exceed the whole anisotropy, and reverse its sign.", "The finest k-mesh has 1,728 points. The directions' energies are summed on it by tetrahedra, which have no smearing but converge more slowly with the k-mesh. The density, the spin and orbital moments and the elements' shares have a Gaussian smearing of 0.1 eV. The PAW data and the cutoff, of 429 eV, are the defaults of the DFT code.", "The remaining notes are on the crystal's structure and ground state.", "The magnetic order is undecided, since the lowest states are too close to rank with confidence."]}, "run_times": {"this_property": ["r²SCAN single point (8 atoms, 216 k-points, spin-polarised): 40 s on 4 vCPUs (Intel Xeon).", "NumPy and SciPy, dipolar sum over the spin density: 6 s on 4 vCPUs (Intel Xeon).", "r²SCAN single point with force-theorem magnetic anisotropy, continued from the converged state (8 atoms, 216 k-points, 1,728-point k-mesh for the non-self-consistent bands, spin-polarised): 5.3 min on 4 vCPUs (Intel Xeon).", "Together these used 24 vCPU-minutes."]}}